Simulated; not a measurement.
{"formula": "Ag2SbSe2S", "space_group": "Cmc2_1", "property": "electric field gradients and quadrupole couplings", "method": {"name": "r²SCAN+rVV10", "program": "dft", "known_error": "In our tests on 74 crystals, 83 quadrupole couplings of various elements lay typically 10% from the measured ones, and within 25% four times in five, though small ones can be far off."}, "notes": ["The gradients are for atoms at rest. Vzz is the tensor's principal value of largest size. A coupling is the size of eQVzz/h, for the isotope's tabulated quadrupole moment Q (Stone, IAEA, INDC(NDS)-0833, 2021).", "Spin–orbit coupling is left out, which can move the gradients at and beside Sb. In our tests it moved some heavy elements' by next to nothing, and Bi's in Bi₂Se₃ by over half."], "caution": "Some of these results are doubtful; see the notes after them.", "structure": {"cell": {"a": 11.783, "b": 6.678, "c": 7.481}, "sites": [["Ag", "8b", 0.1742, 0.2731, 0], ["Sb", "4a", 0, 0.2267, 0.4987], ["Se", "8b", 0.1648, 0.0836, 0.2995], ["S", "4a", 0, 0.4379, 0.8813]], "relaxed_in": "r²SCAN+rVV10", "starting_structure": "a calculated one from the Alexandria database"}, "values": {"sites": {"Ag": {"Vzz_1e21_V_per_m2": 7.07, "asymmetry": 0.34}, "Sb": {"Vzz_1e21_V_per_m2": -17.3, "asymmetry": 0.15, "Vzz_axis": "at 42° to its shortest bond (to S)", "isotope": "121Sb", "quadrupole_coupling_size_MHz": 228, "highest_NQR_line_MHz": 68.0}, "Se": {"Vzz_1e21_V_per_m2": 17.1, "asymmetry": 0.62}, "S": {"Vzz_1e21_V_per_m2": 9.08, "asymmetry": 0.44, "isotope": "33S", "quadrupole_coupling_size_MHz": 15.2, "highest_NQR_line_MHz": 7.86}}}, "ground_state": {"method": "r²SCAN+rVV10", "program": "dft", "energy_above_hull_meV_per_atom": 101, "magnetic_order": "none"}, "notes_on_the_results": {"notes": ["By Löwdin's projections, Sb's p orbital along the axis of Vzz holds 0.96 electrons, and the two across it 0.79 each on average. These counts move charge from anions to cations, so they compare only between sites with like neighbours, and to about 0.03 electron. In our tests an imbalance of under 0.2 electron followed the gradient poorly.", "At Ag, Se and S, a coarser mesh of k-points may change the gradient by up to a quarter, or by 0.04 × 10²¹ V/m² where it is small.", "The remaining notes are on the crystal's structure and ground state.", "The crystal's relaxation moved far from the starting structure."]}, "run_times": {"this_property": ["r²SCAN+rVV10 single point with electric field gradients, 2 runs (12 atoms): 25 s (300 k-points) and 34 s (700 k-points) on 16 vCPUs (AMD EPYC).", "r²SCAN+rVV10 single point (12 atoms, 300 k-points): 26 s on 16 vCPUs (AMD EPYC).", "Together these used 23 vCPU-minutes."]}}